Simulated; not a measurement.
{"formula": "Y3NiSe2", "space_group": "Immm", "property": "relaxed structure and formation energy", "method": {"name": "r²SCAN", "program": "dft", "known_error": "On magnetic metals in our tests, it missed measured formation enthalpies by 0.08 eV per atom and volumes by 2% on average. Its competing phases and elements may have used any of our builds. Put on one zero, their energies agreed within 0.13 meV per atom in nine of ten, but about one magnetic run in fifty ended in another state."}, "notes": ["A learned potential took the relaxation's first steps, and DFT finished it. No distortion of lower symmetry was looked for, except any that an order of spins or orbitals brings, so the crystal may be unstable against one.", "The hull is built from a list of measured and predicted phases of these elements, in the same method. Most of those were relaxed by a learned potential and then loosely by DFT, which in a few left the potential's cell as it was.", "In our tests the cohesive energies of 22 transition metals missed by 0.4 eV per atom on average, and a compound carries its elements' errors in proportion.", "The states at the Fermi level are averaged over about 0.1 eV.", "A label such as Y1 counts that element's sites, in the structure's order.", "The formation energy is relative to hcp Y (ferromagnetic in r²SCAN, unlike the real metal; the moments lower that metal by about 40 meV per Y atom), ferromagnetic fcc Ni and trigonal Se.", "Our list of phases has no other structure of this formula, so none was compared."], "caution": "Some of these results are doubtful; see the notes after them.", "values": {"formation_energy_eV_per_atom": -1.436, "energy_above_hull_meV_per_atom": 78, "cohesive_energy_eV_per_atom": 5.11, "band_gap_eV": 0.0, "states_at_fermi_level_per_eV_per_atom": 0.47, "unenhanced_sommerfeld_coefficient_mJ_per_K2_per_mol_of_atoms": 1.1, "density_g_per_cm3": 5.64, "volume_Å3_per_atom": 23.72, "magnetic_order": "antiferromagnetic", "kind_of_order_is_decided_in_this_method": true, "net_moment_μB_per_formula_unit": 0.0, "dimensions_of_bonding": 3, "is_polar": false, "nearest_neighbours_Å": {"Y–Ni": 2.7, "Y–Se": 2.9}, "neighbours": {"Y1": "2 Ni at 2.88 Å and 4 Se at 2.93 Å", "Y2": "2 Ni at 2.70 Å and 4 Se (2 at 2.90 and 2 at 2.99 Å)", "Ni": "6 Y (4 at 2.70 and 2 at 2.88 Å) [octahedron, angles 87 to 93°]", "Se": "6 Y (2 at 2.90, 2 at 2.93 and 2 at 2.99 Å) [SeY₆ octahedron, angles 82 to 97°]"}, "shortest_distances_of_other_pairs_Å": {"Y–Y": 3.71, "Ni–Ni": 3.93}, "lowest_mixture_of_other_formulas": [{"formula": "Y6NiSe5", "space_group": "C2/m", "share_of_atoms": 0.8, "formation_energy_eV_per_atom": -1.799, "structure_is_from": "Alexandria"}, {"formula": "YNi", "space_group": "Pnma", "share_of_atoms": 0.2, "formation_energy_eV_per_atom": -0.374, "structure_is_from": "the Materials Project"}], "energy_above_that_mixture_meV_per_atom": 78}, "structure": {"cell": {"a": 3.926, "b": 5.766, "c": 12.577}, "sites": [["Y", "2a", 0, 0, 0], ["Y", "4i", 0, 0, 0.3526], ["Ni", "2d", 0.5, 0, 0.5], ["Se", "4j", 0.5, 0, 0.1733]], "relaxed_in": "r²SCAN", "before_relaxation": {"source": "a calculated one from the Alexandria database", "space_group": "Immm", "cell": {"a": 3.915, "b": 5.825, "c": 12.531}, "sites": [["Y", "2a", 0, 0, 0], ["Y", "4i", 0, 0, 0.3507], ["Ni", "2d", 0.5, 0, 0.5], ["Se", "4j", 0.5, 0, 0.1734]]}}, "notes_on_the_results": {"notes": ["Through its 4 Se, Y1 shares edges with 4 Y, and corners with 12 Y (Y–Se–Y 85 to 179°). Through its 4 Se, Y2 shares edges with 5 Y, and corners with 10 Y (Y–Se–Y 82 to 179°). That count leaves out Ni.", "Only some starts reach its moments, and DFT often gives such a metal moments that the real one lacks, so this one's may not be real."]}, "run_times": {"relaxation_and_ground_state": ["The learned potential PET-OMat, first guess at the structure, which DFT may not use (6 atoms): 10 s on 4 vCPUs (AMD EPYC).", "r²SCAN single point, 12 runs: from 12 s (6 atoms, 240 k-points, light settings) to 36 s (12 atoms, 120 k-points, spin-polarised, light settings) on 4 vCPUs, summing to 4.2 min.", "r²SCAN single point, 7 runs (spin-polarised): from 11 s (12 atoms, 144 k-points, light settings) to 33 s (12 atoms, 400 k-points) on 16 vCPUs (AMD EPYC), summing to 2.0 min.", "r²SCAN relaxation, 4 runs: from 11 s (6 atoms, 320 k-points, 5 steps) to 20 s (12 atoms, 135 k-points, spin-polarised, 5 steps) on 16 vCPUs (AMD EPYC), summing to 65 s.", "r²SCAN single point with band energies (12 atoms, 400 k-points, bands at 238 k-points, spin-polarised): 59 s on 16 vCPUs (Intel Xeon).", "Together these used 83 vCPU-minutes."]}}